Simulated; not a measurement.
{"formula": "Ba3Sn2O7", "space_group": "I4/mmm", "property": "point defect", "of": {"defect": "interstitial Ba"}, "method": {"name": "HSE06 supercell at one k-point, with the atoms held where r²SCAN left them after a search in PBEsol, and corrected for its size", "program": "VASP 6.6.1, with our DFT code for the band gap and the permittivities, and pydefect 0.10.1 for the correction"}, "notes": ["Charges from +2 to 0 were calculated, in a supercell of 108 atoms whose images lie 12.4 Å apart. There, at one mean-value k-point, away from Γ, VASP relaxed six defect structures with PBEsol, and then, with r²SCAN, the best at each charge that the defect held. A relaxation stops, often at its first step in the second functional, once it is predicted to gain under 4 meV more in the first or 8 meV in the second, and that gain is counted. One that runs out of steps may have up to 50 meV left. The size correction (after Kumagai and Oba) uses a static permittivity of 14.0 to 18.8 by axis.", "Only its likeliest places were calculated, so a lower one may have been missed. Only the nearest neighbours are listed, so longer bonds may be left out.", "The remaining notes are on the crystal's structure and ground state.", "The gap in r²SCAN is typically 20 to 30% too narrow, by our tests."], "caution": "Some of these results are doubtful; see the notes after them.", "structure": {"cell": {"a": 4.148, "c": 21.564}, "sites": [["Ba", "2a", 0, 0, 0], ["Ba", "4e", 0, 0, 0.1853], ["Sn", "4e", 0, 0, 0.4038], ["O", "2b", 0, 0, 0.5], ["O", "4e", 0, 0, 0.3084], ["O", "8g", 0, 0.5, 0.0952]], "relaxed_in": "r²SCAN", "starting_structure": "a calculated one from the Open Quantum Materials Database"}, "values": {"host_band_gap_eV": 3.54, "stable_charges": [2, 1, 0], "further_charges_may_be_stable": true, "transition_levels": [{"charges": "+2/+1", "above_valence_band_eV": 3.47, "below_conduction_band_eV": 0.07, "kind": "shallow donor"}, {"charges": "+1/0", "above_valence_band_eV": 3.52, "below_conduction_band_eV": 0.02, "kind": "shallow donor"}]}, "ground_state": {"method": "r²SCAN", "program": "our DFT code", "energy_above_hull_meV_per_atom": 0, "magnetic_order": "none"}, "notes_on_the_results": {"notes": ["VASP then ran HSE06 on two of the defect's structures and on the perfect cell, with the atoms held. Those are the states that were stable in r²SCAN or might become so, and the hybrid hasn't tested any other charge. The valence-band top is the perfect cell's highest level, moved by r²SCAN's step from its k-point to the true top, and the gap of 3.5 eV is HSE06's by our DFT code. These values leave out spin–orbit coupling, which hardly changes the ground state's gap.", "As the Fermi level rises through the gap, the defect's charge goes from +2 to +1, then 0. (+2/+1) is shallow: no deeper state of its electron was found, and a hydrogen-like model with a calculated band mass of 0.37 free-electron masses binds it by roughly 0.07 eV. (+1/0) is shallow: no deeper state of its electron was found, and a hydrogen-like model with a calculated band mass of 0.37 free-electron masses binds it by roughly 0.017 eV. No negative state was found to be stable in the gap.", "Counting from the valence-band top, the study from r²SCAN's energies, in the same gap, has (+2/+1) shallow, about 0.07 eV from the conduction-band bottom by a hydrogen-like model; (+1/0) shallow, about 0.017 eV from the conduction-band bottom by a hydrogen-like model.", "At a charge of +2, it has 6 O at 2.54 to 2.96 Å and 4 Ba at 2.99 Å.", "In HSE06 some of the charge is in a band at a charge of +1, so that state is left out.", "No run was made at a negative charge, since the search stops where PBEsol shows no level of the defect's own for more electrons, so such a state isn't ruled out.", "These further numbers aren't settled. A state at a charge of +1 isn't counted, since some of the charge is in a band. If it is counted, then by HSE06's own states, at +2 and +1, (+2/+1) lies 0.03 eV inside the conduction band. The energy of so spread an electron depends on the cell. At its one k-point, the perfect crystal's lowest empty level lies 0.39 eV above the conduction-band bottom, and the electron gains up to 0.08 eV by exchange with itself.", "A shallow level's depth isn't the hybrid's own, since the model takes its mass and permittivity from the study in r²SCAN. HSE06 often makes so wide a gap too narrow, by a few tenths of an eV or, in the widest, by over 2 eV, so levels may lie further from one edge or both than is given, and one just inside the true gap may be missed."], "on_the_method": {"known_error": "This sort of defect wasn't checked systematically, but donors' levels deeper than 0.1 eV were 0.3 eV from measured ones on average, and anion vacancies' 0.5 eV."}}, "run_times": {"this_property": ["Our DFT code, r²SCAN single point (12 atoms, 64 k-points): 6 s on 4 vCPUs (Intel Xeon 6975P-C).", "Our DFT code, HSE06 single point with band energies (12 atoms, 64 k-points, bands at 1 k-point): 16 min on 16 vCPUs (Intel Xeon).", "Our DFT code, r²SCAN single point with band energies (12 atoms, 147 k-points, bands at 4 k-points): 6 s on 4 vCPUs (AMD EPYC).", "Our DFT code, r²SCAN DFPT Γ-point phonons, permittivity and Born charges with their ground state (12 atoms, 100 k-points, further k-points of its own for the field's response): 27 s on 16 vCPUs (AMD EPYC).", "pydefect, finite-size charge corrections, 8 runs: 2 to 3 s each on 4 vCPUs, summing to 19 s.", "Its runs, timed or not, include those on the perfect crystal, and the semilocal search for the defect's structures."]}}